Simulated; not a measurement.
{"formula": "Ti2TaV2B6", "space_group": "Cmmm", "property": "relaxed structure and formation energy", "method": {"name": "r²SCAN", "program": "dft", "known_error": "On alloys and other crystals with few anions or none in our tests, it missed measured formation enthalpies by 0.05 eV per atom and volumes by 1.5% on average. Its competing phases and elements may have used any of our builds. Put on one zero, their energies agreed within 0.13 meV per atom in nine of ten, but about one magnetic run in fifty ended in another state."}, "notes": ["A learned potential took the relaxation's first steps, and DFT finished it. No distortion of lower symmetry was looked for, except any that an order of spins or orbitals brings, so the crystal may be unstable against one.", "The values with spin–orbit coupling rest on a further run, with no atom moved. All the others leave it out.", "The hull is built from a list of measured and predicted phases of these elements, in the same method. Most of those were relaxed by a learned potential and then loosely by DFT, which in a few left the potential's cell as it was.", "In our tests the cohesive energies of 22 transition metals missed by 0.4 eV per atom on average, and a compound carries its elements' errors in proportion.", "The states at the Fermi level are averaged over about 0.1 eV.", "A label such as B1 counts that element's sites, in the structure's order.", "The formation energy is relative to ω-Ti (lower in r²SCAN than its usual form), bcc Ta, bcc V and α-rhombohedral B.", "Our list of phases has no other structure of this formula, so none was compared."], "structure": {"cell": {"a": 3.029, "b": 21.806, "c": 3.181}, "sites": [["Ti", "4i", 0, 0.3814, 0], ["Ta", "2a", 0, 0, 0], ["V", "4j", 0, 0.197, 0.5], ["B", "4i", 0, 0.2725, 0], ["B", "4j", 0, 0.0854, 0.5], ["B", "4j", 0, 0.4578, 0.5]], "relaxed_in": "r²SCAN", "before_relaxation": {"source": "a calculated one from the Open Quantum Materials Database", "space_group": "Cmmm", "cell": {"a": 3.035, "b": 21.827, "c": 3.19}, "sites": [["Ti", "4i", 0, 0.381, 0], ["Ta", "2a", 0, 0, 0], ["V", "4j", 0, 0.1968, 0.5], ["B", "4i", 0, 0.2722, 0], ["B", "4j", 0, 0.0855, 0.5], ["B", "4j", 0, 0.4578, 0.5]]}}, "values": {"formation_energy_eV_per_atom": -0.918, "energy_above_hull_meV_per_atom": 57, "cohesive_energy_eV_per_atom": 6.72, "band_gap_eV": 0.0, "states_at_fermi_level_per_eV_per_atom": 0.23, "unenhanced_sommerfeld_coefficient_mJ_per_K2_per_mol_of_atoms": 0.55, "density_g_per_cm3": 7.01, "volume_Å3_per_atom": 9.55, "magnetic_order": "none", "formation_energy_with_spin_orbit_eV_per_atom": -0.917, "band_gap_with_spin_orbit_eV": 0.0, "states_at_fermi_level_with_spin_orbit_per_eV_per_atom": 0.24, "dimensions_of_bonding": 3, "is_polar": false, "nearest_neighbours_Å": {"B–B": 1.78, "V–B": 2.29, "Ti–B": 2.3, "Ta–B": 2.38}, "neighbours": {"Ti": "7 B (2 at 2.30, 4 at 2.31 and 1 at 2.37 Å), 4 V at 2.78 Å, 2 Ta at 3.00 Å and 4 Ti (2 at 3.03 and 2 at 3.18 Å)", "Ta": "12 B (8 at 2.38 and 4 at 2.45 Å), 4 Ti at 3.00 Å and 4 Ta (2 at 3.03 and 2 at 3.18 Å)", "V": "7 B (2 at 2.29, 4 at 2.30 and 1 at 2.43 Å), 6 V (2 at 2.76, 2 at 3.03 and 2 at 3.18 Å) and 4 Ti at 2.78 Å", "B1": "2 B at 1.80 Å (114° apart), 6 V (2 at 2.29 and 4 at 2.30 Å) and 1 Ti at 2.37 Å", "B2": "2 B at 1.78 Å (116° apart), 4 Ti at 2.31 Å, 1 V at 2.43 Å and 2 Ta at 2.45 Å", "B3": "3 B (2 at 1.78 and 1 at 1.84 Å), 2 Ti at 2.30 Å and 4 Ta at 2.38 Å"}, "lowest_mixture_of_other_formulas": [{"formula": "TiB2", "space_group": "P6/mmm", "share_of_atoms": 0.545, "formation_energy_eV_per_atom": -1.115, "structure_is_from": "the Materials Project"}, {"formula": "V3B2", "space_group": "P4/mbm", "share_of_atoms": 0.227, "formation_energy_eV_per_atom": -0.796, "structure_is_from": "the Materials Project"}, {"formula": "Ta2VB2", "space_group": "P4/mbm", "share_of_atoms": 0.227, "formation_energy_eV_per_atom": -0.822, "structure_is_by_analogy": true}], "energy_above_that_mixture_meV_per_atom": 57}, "notes_on_the_results": {"notes": ["No lower state came from starting with parallel or opposed spins."]}, "run_times": {"relaxation_and_ground_state": ["The learned potential PET-OMat, first guess at the structure, which DFT may not use (11 atoms): 10 s on 4 vCPUs (AMD EPYC).", "r²SCAN single point, 4 runs (11 atoms): from 9 s (495 k-points, light settings) to 20 s (960 k-points) on 4 vCPUs, summing to 50 s.", "r²SCAN single point, 8 runs (spin-polarised, light settings): from 6 s (11 atoms, 495 k-points) to 15 s (22 atoms, 240 k-points) on 16 vCPUs, summing to 85 s.", "r²SCAN relaxation (11 atoms, 480 k-points, 6 steps): 11 s on 16 vCPUs (AMD EPYC).", "r²SCAN single point with band energies (11 atoms, 540 k-points, bands at 463 k-points): 14 s on 16 vCPUs (AMD EPYC).", "r²SCAN single point with density of states (11 atoms, 200 k-points, 1,600-point k-mesh for the density of states): 8 s on 16 vCPUs (AMD EPYC).", "r²SCAN+SOC single point with density of states (11 atoms, 200 k-points, 1,600-point k-mesh for the density of states): 37 s on 16 vCPUs (AMD EPYC).", "Together these used 45 vCPU-minutes."]}}